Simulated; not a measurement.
{"formula": "NaSr3Br7", "space_group": "Cmcm", "property": "refractive index and optical absorption", "method": {"name": "r²SCAN+rVV10 by independent particles, moved to HSE06's gap, without excitons, local fields, phonons or spin–orbit coupling", "program": "dft", "known_error": "In our tests on 54 crystals with direct gaps over 1.2 eV, it missed the refractive index measured below the gap by 3% on average, while Abbe numbers were about a quarter too high, and absorption near the edge was often only half the measured."}, "notes": ["The onsets rest on HSE06's gap, which is too narrow in such halides, and leave out excitons, which lower a real edge and so take back part of that error. In our tests on five, that gap lay from 1.5 eV under the measured edge of absorption to 0.3 above it.", "The remaining notes are on the crystal's structure and ground state.", "The gap of a halide in r²SCAN+rVV10 is typically 25 to 35% too narrow, by our tests."], "caution": "Some of these results are doubtful; see the notes after them.", "structure": {"cell": {"a": 10.423, "b": 14.316, "c": 9.985}, "sites": [["Na", "4a", 0, 0, 0], ["Sr", "4b", 0, 0.5, 0], ["Sr", "8g", 0.2241, 0.227, 0.25], ["Br", "4c", 0, 0.0903, 0.25], ["Br", "4c", 0, 0.3674, 0.25], ["Br", "4c", 0, 0.6378, 0.25], ["Br", "16h", 0.2311, 0.1239, 0.5293]], "relaxed_in": "r²SCAN+rVV10", "starting_structure": "a calculated one from the Alexandria database"}, "values": {"refractive_index_at_long_wavelengths": 1.74, "electronic_permittivity": 3.03, "refractive_index_at_589_nm": 1.77, "refractive_index_at_589_nm_by_polarisation": {"along a": 1.77, "along b": 1.77, "along c": 1.78}, "birefringence_at_long_wavelengths": 0.009, "birefringence_at_589_nm": 0.009, "abbe_number": 35, "onset_of_direct_absorption_at_1_per_μm_eV": 5.24, "onset_above_band_gap_eV": 0.26, "onset_of_direct_absorption_at_10_per_μm_eV": 6.46, "direct_absorption_at_589_nm_per_μm": 0, "efficiency_of_an_ideal_solar_cell_0.5_μm_thick_by_direct_absorption_percent": 0.0}, "ground_state": {"method": "r²SCAN+rVV10", "program": "dft", "energy_above_hull_meV_per_atom": 63, "magnetic_order": "none"}, "notes_on_the_results": {"notes": ["Every transition is moved up by 0.64 eV, which makes the least direct gap 4.98 eV, as in HSE06. That is also its band gap.", "The transition across r²SCAN+rVV10's least direct gap, at Γ, is allowed: its Kane energy 2|p|²/m is 1.06 eV, as a mean over polarisations (0.00 along a, 3.2 along b and 0.00 along c).", "Some polarisation reaches 1 per μm at 5.03 eV, and at 5.32 eV all of them do, a spread of 0.29 eV. By axis, it is first reached at 5.30 eV along a, 5.03 eV along b and 5.32 eV along c.", "Up to 12 eV, the mean ε₂, smoothed by 0.1 eV, has a peak of 6.4 at 7.8 eV.", "Spin–orbit coupling, which is left out, narrows the band gap by 0.06 eV, and may move the onsets by as much."]}, "run_times": {"this_property": ["HSE06 single point with band energies (22 atoms, 8 k-points, bands at 3 k-points): 11 s on 32 vCPUs (AMD EPYC).", "r²SCAN+rVV10 single point with independent-particle optics (22 atoms, 36 k-points, 246 bands, k·p interpolation between the k-points): 33 s on 16 vCPUs (AMD EPYC).", "r²SCAN+rVV10 single point with independent-particle optics (22 atoms, 36 k-points, 1 k-point for the optics, 90 empty bands): 14 s on 16 vCPUs (AMD EPYC).", "Together these used 18 vCPU-minutes."]}}